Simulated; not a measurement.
{"formula": "Tm2Cu2O5", "space_group": "Pna2_1", "property": "lattice thermal conductivity", "of": {"temperature_K": 300}, "method": {"name": "the phonons' Boltzmann equation with three-phonon, four-phonon and isotope scattering but none by spins, and wave-like tunnelling between branches, on forces from r²SCAN", "program": "Our DFT code, phono3py 4.13 and FourPhonon 1.3, with our own scripts for the force constants", "known_error": "Our test against measurement left out runs that failed such a check."}, "notes": ["The forces are those of the antiferromagnetic state that was calculated, at 0 K. Heat that the spins carry is left out, and so is their scattering of phonons. That scattering would lower the lattice's part, above all where the spins are disordered. In our test at 300 K, MnF₂, MnO and MnTe, and NiO and Fe₂O₃ with a U, came out at 0.7 to 1.4 times their measured conductivities, but Cr₂O₃ at 3.4 times.", "The 4f levels of Tm, which scatter phonons and hold heat in a real crystal, are left out.", "An element's sites are numbered in the order in which the structure lists them.", "Wavevectors q are in the reciprocal axes of the conventional cell.", "Our tests of these vibrations against measurement had no crystal with a partly filled 4f shell in the core.", "The remaining notes are on the crystal's structure and ground state.", "Tm is calculated as trivalent, with its 4f electrons held in the core, so their moment and levels are left out. Its PAW file is pslibrary's, regenerated with an added f projector that was set by agreement with VASP.", "Tm's empty 4f level may really lie below the conduction band, and narrow the gap.", "r²SCAN can choose the wrong magnetic order, or give one to a crystal that really has none."], "caution": "Some of these results are doubtful; see the notes after them.", "values": {"conductivity_W_per_m_K": null}, "structure": {"cell": {"a": 10.696, "b": 3.421, "c": 12.318}, "sites": [["Tm", "4a", 0.0426, 0.2193, 0], ["Tm", "4a", 0.2077, 0.2189, 0.3289], ["Cu", "4a", 0.0111, 0.3431, 0.7172], ["Cu", "4a", 0.2383, 0.1523, 0.6123], ["O", "4a", 0.0714, 0.2798, 0.5661], ["O", "4a", 0.0765, 0.725, 0.3568], ["O", "4a", 0.1248, 0.3272, 0.1645], ["O", "4a", 0.1738, 0.7205, 0.9727], ["O", "4a", 0.1779, 0.2149, 0.7638]], "relaxed_in": "r²SCAN", "starting_structure": "a measured one from the Crystallography Open Database"}, "ground_state": {"method": "r²SCAN", "program": "our DFT code", "energy_above_hull_meV_per_atom": 29, "magnetic_order_without_4f_moments": "antiferromagnetic"}, "notes_on_the_results": {"notes": ["The conductivity isn't settled, since the mesh of phonons is too coarse for it.", "The solution itself came to 8.68 W/(m K), as a mean over directions. That and the figures below may be far off, and count as no values. The force constants were fitted to the forces in 70 randomly displaced supercells, with Born charges found by perturbation theory in our DFT code with PBEsol+U, on the crystal as relaxed in that, with a U of 7 eV on Cu.", "By direction, the solution came to 6.21 W/(m K) along a, 11.9 along b and 7.91 along c.", "The heat capacity is 2.68 MJ/(m³ K). In displacements as large as classical thermal motion's, the cubic forces are 18% of the harmonic ones. The strongest bonds set that figure, which says little of a loosely held atom. Over all the modes, most of which carry little heat, the phonons' widths are on average 1.5% of their frequencies. Four-phonon collisions make 4% of the scattering of those that carry the heat.", "Half of the heat is carried by phonons below 47 cm⁻¹, and nine tenths below 119, in a spectrum that reaches 645. Half is carried by free paths of over 100 nm, in modes that hold 0.57% of the heat capacity. Half is carried by phonons that are faster than 2.4 km/s, and half by those that live longer than 34 ps. These medians follow whichever modes still carry the heat, so more scattering can raise them.", "By frequency, in steps of 20 cm⁻¹ from zero, the shares of the heat are 8, 35, 23, 11, 8, 5, 3 and 2%, with 5% above 160. By branch, counted from the lowest at each wavevector, the first 6 carry 24, 25, 10, 5, 6 and 3%, and the other 102 together 27%.", "These are the 8 modes with the largest shares of the heat on this mesh of 117 wavevectors, each with its number of equivalent wavevectors, its frequency, speed and lifetime, and their joint share: branch 2 at q = (0, 1/13, 0), ×2, 19 cm⁻¹, 2.5 km/s, 330 ps, 5.4%; branch 3 at q = (0, 1/13, 0), ×2, 38 cm⁻¹, 5.0 km/s, 79 ps, 5.1%; branch 1 at q = (0, 0, 1/3), ×2, 23 cm⁻¹, 2.5 km/s, 210 ps, 4.9%; branch 2 at q = (1/3, 1/13, 1/3), ×8, 44 cm⁻¹, 2.9 km/s, 48 ps, 4.5%; branch 2 at q = (1/3, 1/13, 0), ×4, 37 cm⁻¹, 2.7 km/s, 60 ps, 3.0%; branch 5 at q = (0, 1/13, 1/3), ×4, 59 cm⁻¹, 3.8 km/s, 34 ps, 2.8%; branch 1 at q = (0, 1/13, 1/3), ×4, 32 cm⁻¹, 2.8 km/s, 62 ps, 2.8%; branch 2 at q = (0, 0, 1/3), ×2, 28 cm⁻¹, 3.0 km/s, 80 ps, 2.7%. The modes nearest Γ also stand for the longer waves that the mesh misses, so their shares, and those of the lowest frequencies, depend on the mesh.", "It would be 4% higher without four-phonon scattering, 1% higher with one isotope of each element, and the same by relaxation times. Tunnelling between modes gives 5% of it, or 0.42 W/(m K), which is left out of the shares of the heat above. Our own correction for the longest sound waves, which phono3py's mesh samples poorly, gives 18% of the conductivity. In grains of 100 nm, whose walls scatter every phonon, it is 4.59 W/(m K), or 53% as much. That includes 0.43 W/(m K) of tunnelling, which was calculated again with the walls' scattering added to the modes' widths. Of the heat in those grains, tunnelling aside, half is carried below 67 cm⁻¹ and nine tenths below 152, and the lowest three branches carry 38%. With tunnelling, the conductivity within such a grain is 3.51 W/(m K) along a, 6.44 along b and 3.83 along c. Tunnelling isn't calculated again for the mean values without four-phonon scattering and with one isotope of each element, but is held at 0.42 W/(m K).", "By the fitted force constants, the lowest optical mode at Γ is 57 cm⁻¹, moving the atoms mostly along b, with 83% of its kinetic energy on Tm (70% on Tm2 and 13% on Tm1) and 10% on O; and the lowest mode of the waves that double the cell, at q = (1/2, 0, 0), is 34 cm⁻¹, moving the atoms mostly along b, with 66% of its kinetic energy on Tm (34% on Tm1 and 32% on Tm2), 19% on Cu and 14% on O. Under 40 cm⁻¹ the fit can be off by tens of cm⁻¹, and can hide a weak instability. A mode can be low because its atoms are heavy, so these shares needn't show which atom is held most loosely.", "A separate calculation of its harmonic spectrum, by frozen waves, found no imaginary mode at its own wavevectors.", "The remaining notes are on the crystal's structure and ground state.", "Without a U, the gap in r²SCAN of a compound with moments on an open d shell can be several times too narrow."]}, "run_times": {"this_property": ["Drawing of randomly displaced supercells: 3 s on 4 vCPUs (AMD EPYC).", "Our DFT code, r²SCAN single point, 74 runs (spin-polarised): from 51 s (108 atoms, 2×2×2 k-mesh) to 13 min (180 atoms, 12 k-points) on 16 vCPUs, summing to 4.1 h.", "Our DFT code, PBEsol+U single point, 2 runs (36 atoms, 24 k-points, spin-polarised): 3.2 to 3.6 min each on 4 vCPUs (Intel Xeon).", "Our DFT code, PBEsol+U single point (36 atoms, 108 k-points, spin-polarised): 2.9 min on 16 vCPUs (Intel Xeon).", "Our DFT code, PBEsol+U search for the lowest filling of the orbitals (36 atoms, 6 k-points, spin-polarised, light settings): 59 s on 4 vCPUs (Intel Xeon).", "Our DFT code, PBEsol+U relaxation (36 atoms, 24 k-points, spin-polarised, 7 steps): 3.8 min on 16 vCPUs (Intel Xeon).", "Our DFT code, PBEsol+U single point with band energies, 3 runs (36 atoms, 108 k-points, spin-polarised): from 2.3 min (bands at 35 k-points) to 5.5 min (bands at 58 k-points) on 16 vCPUs, summing to 12 min.", "Our DFT code, PBEsol+U DFPT permittivity and Born charges with their ground state (36 atoms, 40 k-points, 160-point k-mesh for the field's response in a reduced basis, spin-polarised): 18 min on 32 vCPUs (Intel Xeon).", "phono3py and FourPhonon, phonon Boltzmann transport with three-phonon scattering and randomly sampled four-phonon processes, after a fit of force constants to given forces (36 atoms, 117 three-phonon q-points): 11 min on 16 vCPUs (Intel Xeon).", "Together these used 83 vCPU-hours."]}}